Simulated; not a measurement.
{"formula": "YFeB", "space_group": "P4/nmm", "property": "one free layer's structure and bands, and the energy to peel it off the crystal", "method": {"name": "r²SCAN+rVV10", "program": "dft", "known_error": "Layers with moments or a Hubbard U are all but untested against measurement, and in our tests of r²SCAN+rVV10 on others its exfoliation energies lay within the wide scatter of measurements for three crystals and 35% under the one measurement for a fourth, and of gapless layers only graphene has been compared, whose work function it put 0.3 eV too low."}, "notes": ["The layer's values leave out spin–orbit coupling.", "The free layer keeps the order of spins that it has within the crystal, and no other was tried.", "r²SCAN can give a metal moments that the real one lacks, so the layer's may be false, and so may the bands that it has with them.", "The layer was relaxed with about 14 Å of vacuum between its images, keeping its symmetry, and wasn't tested for distortions or unstable vibrations. Its cell is converged to about 0.3% by its stress, with any steps made between relaxations in fixed cells.", "The space group and the ground state are the bulk crystal's, as are the sizes of the errors in the later notes, though their warnings about the method hold for the layer too.", "The remaining notes are on the crystal's structure and ground state.", "r²SCAN puts the magnetic metals Cr, Fe and Co too low in energy beside many of their compounds, so one that has been made can seem unstable, most of all where that element is among its competing phases.", "r²SCAN+rVV10 can give a metal moments that are too large, or that the real one lacks, and can choose the wrong order."], "caution": "Some of these results are doubtful; see the notes after them.", "values": {"exfoliation_energy_meV_per_Å2": 107.8, "exfoliation_energy_meV_per_atom": 212, "layer_band_gap_eV": 0.0, "layer_states_at_fermi_level_per_eV_per_atom": 0.24, "layer_band_overlap_eV": 0.49, "layer_work_function_eV": 3.39, "layer_magnetic_order": "ferromagnetic", "layer_net_moment_μB_per_formula_unit": 2.1, "layer_thickness_between_outermost_nuclei_Å": 4.89, "layer_strain_when_freed_percent": -0.9, "layer_spacing_in_the_crystal_Å": 8.01, "shortest_contact_between_layers_Å": 3.92}, "structure": {"free_layer": {"layer_group_in_its_standard_setting": "p4/nmm", "cell": {"a": 3.404, "b": 3.404, "gamma": 90.0}, "columns": ["element", "x", "y", "height_Å", "moment_within_its_sphere_μB"], "atoms": [["Y", 0.5, 0.5, -2.443, 0.06], ["Y", 0.0, 0.0, 2.443, 0.06], ["Fe", 0.0, 0.5, 0.0, 1.88], ["Fe", 0.5, 0.0, 0.0, 1.88], ["B", 0.0, 0.0, -1.276, -0.14], ["B", 0.5, 0.5, 1.276, -0.14]], "relaxed_in": "r²SCAN+rVV10"}, "bulk_crystal": {"origin_choice": 2, "cell": {"a": 3.433, "c": 8.01}, "sites": [["Y", "2c", 0.25, 0.25, 0.3078], ["Fe", "2a", 0.75, 0.25, 0], ["B", "2c", 0.25, 0.25, 0.8516]], "relaxed_in": "r²SCAN+rVV10", "starting_structure": "a calculated one, made by putting other elements into a structure from the Materials Project or the Crystallography Open Database and relaxing it with the learned potential PET-OMat"}}, "ground_state": {"method": "r²SCAN+rVV10", "program": "dft", "energy_above_hull_meV_per_atom": 19, "magnetic_order": "ferromagnetic", "kind_of_order_is_decided_in_this_method": false}, "notes_on_the_results": {"notes": ["Those differ slightly, which adds to the error of any difference between the runs, and can by itself fail a check.", "The layer's bands overlap only slightly, and the method makes gaps too narrow, so the real layer may have one.", "The shortest contact between the crystal's layers is Y–Y, which may be partly a chemical bond, unlike those in the van der Waals crystals of our tests.", "The remaining notes are on the crystal's structure and ground state.", "The magnetic order is undecided, since the lowest states are too close to rank with confidence."]}, "run_times": {"this_property": ["r²SCAN+rVV10 single point, 2 runs (6 atoms, 2,304 k-points, spin-polarised): 15 to 25 s each on 16 vCPUs (AMD EPYC).", "r²SCAN+rVV10 single point, 2 runs (6 atoms, 256 k-points, spin-polarised, cell with vacuum): 68 to 69 s each on 4 vCPUs (AMD EPYC).", "r²SCAN+rVV10 relaxation in a fixed cell, 3 runs (6 atoms, 256 k-points, spin-polarised, cell with vacuum): from 53 s (4 steps) to 87 s (7 steps) on 16 vCPUs (AMD EPYC), summing to 3.4 min.", "r²SCAN+rVV10 single point with band energies, 2 runs (6 atoms, 256 k-points, spin-polarised, cell with vacuum): 26 s (bands at 126 k-points) and 32 s (bands at 349 k-points) on 16 vCPUs (AMD EPYC).", "r²SCAN+rVV10 single point with band energies, 2 runs (6 atoms, 256 k-points, spin-polarised, cell with vacuum): 72 s (bands at 15 k-points) and 76 s (bands at 22 k-points) on 4 vCPUs (AMD EPYC).", "Together these used 99 vCPU-minutes."]}}